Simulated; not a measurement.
{"formula": "V3AsTe3", "space_group": "P6_3/m", "property": "relaxed structure and formation energy", "method": {"name": "r²SCAN", "program": "dft", "known_error": "On compounds other than oxides and halides in our tests, it missed measured formation enthalpies by 0.06 eV per atom and volumes by 1.6% on average. Its competing phases and elements may have used any of our builds. Put on one zero, their energies agreed within 0.13 meV per atom in nine of ten, but about one magnetic run in fifty ended in another state."}, "notes": ["A learned potential took the relaxation's first steps, and DFT finished it. No distortion of lower symmetry was looked for, except any that an order of spins or orbitals brings, so the crystal may be unstable against one.", "The values with spin–orbit coupling rest on a further run, with no atom moved and the spins started along c. All the others leave it out.", "The hull is built from a list of measured and predicted phases of these elements, in the same method. Most of those were relaxed by a learned potential and then loosely by DFT, which in a few left the potential's cell as it was.", "In our tests the cohesive energies of 22 transition metals missed by 0.4 eV per atom on average, and a compound carries its elements' errors in proportion.", "Our list of phases has no other structure of this formula, so none was compared.", "r²SCAN can choose the wrong magnetic order, or give one to a crystal that really has none."], "caution": "Some of these results are doubtful; see the notes after them.", "structure": {"cell": {"a": 10.205, "c": 3.775}, "sites": [["V", "6h", 0.5073, 0.1584, 0.25], ["As", "2c", "1/3", "2/3", 0.25], ["Te", "6h", 0.3436, 0.3097, 0.25]], "relaxed_in": "r²SCAN", "before_relaxation": {"source": "a calculated one, made by putting other elements into a structure from the Materials Project or the Crystallography Open Database and relaxing it with the learned potential PET-OMat", "space_group": "P6_3/m", "cell": {"a": 10.043, "c": 3.586}, "sites": [["V", "6h", 0.5066, 0.1385, 0.25], ["As", "2c", "1/3", "2/3", 0.25], ["Te", "6h", 0.335, 0.2907, 0.25]]}}, "values": {"formation_energy_eV_per_atom": -0.563, "energy_above_hull_meV_per_atom": 38, "cohesive_energy_eV_per_atom": 3.95, "band_gap_eV": 0.32, "gap_is_direct": false, "least_direct_gap_eV": 0.44, "density_g_per_cm3": 5.96, "volume_Å3_per_atom": 24.32, "magnetic_order": "antiferromagnetic", "kind_of_order_is_decided_in_this_method": true, "net_moment_μB_per_formula_unit": 0.0, "formation_energy_with_spin_orbit_eV_per_atom": -0.559, "band_gap_with_spin_orbit_eV": 0.22, "dimensions_of_bonding": 3, "is_polar": false, "nearest_neighbours_Å": {"V–As": 2.55, "V–Te": 2.73}, "neighbours": {"V": "2 As at 2.55 Å, 4 Te (1 at 2.73, 2 at 2.74 and 1 at 2.78 Å) and 2 V at 2.96 Å [VAs₂Te₄ octahedron, angles 87 to 96°]", "As": "6 V at 2.55 Å", "Te": "4 V (1 at 2.73, 2 at 2.74 and 1 at 2.78 Å)"}, "lowest_mixture_of_other_formulas": [{"formula": "V3Te4", "space_group": "C2/m", "share_of_atoms": 0.5, "formation_energy_eV_per_atom": -0.595, "structure_is_from": "the Materials Project"}, {"formula": "VAs", "space_group": "Cmcm", "share_of_atoms": 0.286, "formation_energy_eV_per_atom": -0.658, "structure_is_from": "the Materials Project"}, {"formula": "VTe2", "space_group": "Pa-3", "share_of_atoms": 0.214, "formation_energy_eV_per_atom": -0.54, "structure_is_by_analogy": true}], "energy_above_that_mixture_meV_per_atom": 38}, "notes_on_the_results": {"notes": ["Through its 2 As and 4 Te, V shares faces with 2 V, edges with 4 V, and corners with 8 V (V–As/Te–V 128 to 141°).", "The formation energy is relative to bcc V, black As (not its usual form) and trigonal Te.", "The relaxed crystal is itself among the listed phases, one built by analogy with a form of Nb₃AsTe₃.", "The band gap is indirect, from Γ to K. The least direct gap lies at M.", "Spin–orbit coupling changes the gap by at most a third, and on average narrows the direct gaps by under a third of the least one, so the bands are taken not to be inverted by it.", "Without a U, the gap in r²SCAN of a compound with moments on an open d shell can be several times too narrow."]}, "run_times": {"relaxation_and_ground_state": ["r²SCAN single point, 2 runs (14 atoms): 16 s (160 k-points, light settings) and 34 s (63 k-points, spin-polarised) on 4 vCPUs (AMD EPYC).", "r²SCAN single point, 16 runs (spin-polarised): from 8 s (14 atoms, 160 k-points, light settings) to 94 s (28 atoms, 175 k-points) on 16 vCPUs (AMD EPYC), summing to 11 min.", "r²SCAN relaxation, 5 runs (spin-polarised): from 16 s (14 atoms, 160 k-points, 2 steps) to 3.1 min (28 atoms, 80 k-points, 10 steps) on 16 vCPUs (AMD EPYC), summing to 6.7 min.", "r²SCAN single point with band energies, 2 runs (14 atoms, 350 k-points, spin-polarised): 42 s (bands at 37 k-points) and 60 s (bands at 65 k-points) on 16 vCPUs (AMD EPYC).", "r²SCAN single point with band energies (14 atoms, 63 k-points, bands at 10 k-points, spin-polarised): 59 s on 4 vCPUs (AMD EPYC).", "r²SCAN+SOC single point with band energies, 2 runs (14 atoms, 63 k-points): 2.8 min (bands at 10 k-points) and 16 min (with a search for the band edges over many further k-points) on 16 vCPUs (AMD EPYC).", "Together these used 10 vCPU-hours."]}}